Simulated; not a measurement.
{"formula": "CsCe2Se5", "space_group": "Cmcm", "property": "electric field gradients and quadrupole couplings", "method": {"name": "r²SCAN+rVV10", "program": "dft", "known_error": "In our tests on 74 crystals, none a known magnet or with a U, 83 quadrupole couplings lay typically 10% from the measured ones, but small ones can be far off, and in four salts with nearly degenerate d orbitals Fe's Mössbauer splittings were mostly 1.6 to 3 times too large."}, "notes": ["The gradients are for atoms at rest. Vzz is the tensor's principal value of largest size. A coupling is the size of eQVzz/h, for the isotope's tabulated quadrupole moment Q (Stone, IAEA, INDC(NDS)-0833, 2021). A site's number counts its element's sites in the structure's order.", "Spin–orbit coupling is left out, which can move the gradients at and beside Ce. In our tests it moved some heavy elements' by next to nothing, and Bi's in Bi₂Se₃ by over half.", "The gradients are those of the magnetic state, whose order, uneven filling of the orbitals or slight distortion can give a site a gradient or an asymmetry that the structure's symmetry forbids. Where it makes a site's atoms differ, the largest is given. An NQR line leaves out the hyperfine field of that order, which would split it.", "The remaining notes are on the crystal's structure and ground state.", "r²SCAN leaves the 4f electron of trivalent Ce at the Fermi level, which can make an insulator a metal. A partly filled 4f shell has several states in r²SCAN, and a calculation can end in one that is up to 0.1 eV per atom above the lowest.", "r²SCAN+rVV10 can give a metal moments that are too large, or that the real one lacks, and can choose the wrong order."], "caution": "Some of these results are doubtful; see the notes after them.", "structure": {"cell": {"a": 4.221, "b": 21.589, "c": 11.209}, "sites": [["Cs", "4c", 0, 0.1596, 0.25], ["Ce", "4a", 0, 0, 0], ["Ce", "4c", 0, 0.3735, 0.25], ["Se", "4c", 0, 0.9728, 0.25], ["Se", "8f", 0, 0.2082, 0.6446], ["Se", "8f", 0, 0.4096, 0.5122]], "relaxed_in": "r²SCAN+rVV10", "starting_structure": "a guess, made by putting other elements into another crystal's structure, and relaxing or resizing it with learned potentials"}, "values": {"sites": {"Cs": {"Vzz_1e21_V_per_m2": 4.36, "asymmetry": 0.44, "Vzz_axis": "along a", "isotope": "133Cs", "quadrupole_coupling_size_MHz": 0.362, "highest_NQR_line_MHz": 0.076}, "Ce1": {"Vzz_1e21_V_per_m2": null}, "Ce2": {"Vzz_1e21_V_per_m2": null}, "Se1": {"Vzz_1e21_V_per_m2": -3.05, "asymmetry": 0.43}, "Se2": {"Vzz_1e21_V_per_m2": 53.3, "asymmetry": 0.05}, "Se3": {"Vzz_1e21_V_per_m2": 4.22, "asymmetry": 0.23}}}, "ground_state": {"method": "r²SCAN+rVV10", "program": "dft", "energy_above_hull_meV_per_atom": 11, "magnetic_order": "ferrimagnetic", "kind_of_order_is_decided_in_this_method": false}, "notes_on_the_results": {"notes": ["In 10²¹ V/m², Vzz comes out as +6.82 (asymmetry 0.56) at Ce1 and −6.87 (asymmetry 0.46) at Ce2. That isn't given as a value, since the f shell may be partly filled, and this calculation can't be relied on for which of its orbitals are filled.", "At Se1, Se2 and Se3, a coarser mesh of k-points may change the gradient by up to a quarter, or by 0.04 × 10²¹ V/m² where it is small.", "The remaining notes are on the crystal's structure and ground state.", "The magnetic order is undecided, since the lowest states are too close to rank with confidence."]}, "run_times": {"this_property": ["r²SCAN+rVV10 single point with electric field gradients, with its SCF unconverged (16 atoms, 360 k-points, spin-polarised): 16 min on 16 vCPUs (Intel Xeon).", "r²SCAN+rVV10 single point with electric field gradients, 3 runs (16 atoms, spin-polarised): from 4.2 min (192 k-points) to 17 min (360 k-points) on 16 vCPUs (Intel Xeon), summing to 28 min.", "Together these used 12 vCPU-hours."]}}